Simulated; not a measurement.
{"series": "Responses to fields and strains: Hf0.5Zr0.5O2 with 1 X on cation sites and 1 anion vacancy, in a cell of 32 formula units, as a (111) film at -2% strain", "what_changes": "the element X", "about": "These values are gathered from the members' own records, and the series may have further members that aren't given here. A pair of members is compared in the methods that have both. The methods disagree on it if two put it in opposite orders, each by more than any stated margin, and it's otherwise too close to tell if one is within that margin. Signs are counted likewise. A percentage is null where the mean size is within the margin. Agreement between methods doesn't show that they're right.", "quantities": [{"quantity": "the polar phase's static permittivity normal to the film", "methods_and_checks": ["DFT, for one domain at 0 K, from structures that the learned potential PET-MAD proposed. Each functional has its own relaxations. Against measurements, the static permittivity of stress-free cells in r²SCAN+rVV10 had errors of −31 to +145% (8 values) in HfO2 and its alloys and −11 to +27% (6 values) in ZrO2 and its alloys."], "members": [{"member": "Sr", "r²SCAN+rVV10": 23.7, "r²SCAN": 24.6, "PBEsol": 25.2, "LDA": 23.6}, {"member": "Mg", "r²SCAN+rVV10": 23.4, "r²SCAN": 24.2, "PBEsol": 24.8, "LDA": 23.3}, {"member": "Ca", "r²SCAN+rVV10": 23.8, "r²SCAN": 24.6, "PBEsol": 25.2, "LDA": 23.8}, {"member": "Ba", "r²SCAN+rVV10": 23.6, "r²SCAN": 24.5, "PBEsol": 25.0, "LDA": 23.4}, {"member": "Be", "r²SCAN+rVV10": 23.2, "r²SCAN": 24.3, "PBEsol": 24.5, "LDA": 23.0}, {"member": "Zn", "r²SCAN+rVV10": 23.5, "r²SCAN": 24.2, "PBEsol": 24.8, "LDA": 23.4}], "agreement": {"margin": 0.2, "all methods": {"on_each_member's_sign": {"agree": 6, "disagree": 0}, "on_each_pair's_order": {"agree": 5, "disagree": 0, "too_close_to_tell": 10}}, "r²SCAN against r²SCAN+rVV10": {"on_each_member's_sign": {"agree": 6, "disagree": 0}, "on_each_pair's_order": {"agree": 5, "disagree": 0, "too_close_to_tell": 10}, "mean_difference": 0.867, "mean_absolute_difference_as_percent_of_the_mean_size": 3.7, "mean_absolute_difference_in_changes_between_members_as_percent_of_their_mean_size": 60.0}, "PBEsol against r²SCAN+rVV10": {"on_each_member's_sign": {"agree": 6, "disagree": 0}, "on_each_pair's_order": {"agree": 7, "disagree": 0, "too_close_to_tell": 8}, "mean_difference": 1.38, "mean_absolute_difference_as_percent_of_the_mean_size": 5.9, "mean_absolute_difference_in_changes_between_members_as_percent_of_their_mean_size": 32.5}, "LDA against r²SCAN+rVV10": {"on_each_member's_sign": {"agree": 6, "disagree": 0}, "on_each_pair's_order": {"agree": 7, "disagree": 0, "too_close_to_tell": 8}, "mean_difference": -0.117, "mean_absolute_difference_as_percent_of_the_mean_size": 0.5, "mean_absolute_difference_in_changes_between_members_as_percent_of_their_mean_size": 32.5}}}, {"quantity": "the polar phase's e33, in C/m²", "methods_and_checks": ["DFT, for one domain at 0 K, from structures that the learned potential PET-MAD proposed. Each functional has its own relaxations. Signs are for an axis along the polarisation, as counted from the fluorite structure. This quantity wasn't checked against measurements in HfO2 or ZrO2."], "members": [{"member": "Sr", "r²SCAN+rVV10": -2.05, "r²SCAN": -1.77, "PBEsol": -1.94, "LDA": -2.31}, {"member": "Mg", "r²SCAN+rVV10": -1.8, "r²SCAN": -1.58, "PBEsol": -1.71, "LDA": -2.0}, {"member": "Ca", "r²SCAN+rVV10": -1.89, "r²SCAN": -1.61, "PBEsol": -1.76, "LDA": -2.09}, {"member": "Ba", "r²SCAN+rVV10": -2.13, "r²SCAN": -1.82, "PBEsol": -2.03, "LDA": -2.45}, {"member": "Be", "r²SCAN+rVV10": -1.78, "r²SCAN": -2.02, "PBEsol": -1.7, "LDA": -1.94}, {"member": "Zn", "r²SCAN+rVV10": -1.91, "r²SCAN": -1.65, "PBEsol": -1.82, "LDA": -2.15}], "agreement": {"margin": 0.015, "all methods": {"on_each_member's_sign": {"agree": 6, "disagree": 0}, "on_each_pair's_order": {"agree": 10, "disagree": 5}}, "r²SCAN against r²SCAN+rVV10": {"on_each_member's_sign": {"agree": 6, "disagree": 0}, "on_each_pair's_order": {"agree": 10, "disagree": 5}, "mean_difference": 0.185, "mean_absolute_difference_as_percent_of_the_mean_size": 13.8, "mean_absolute_difference_in_changes_between_members_as_percent_of_their_mean_size": 117.1}, "PBEsol against r²SCAN+rVV10": {"on_each_member's_sign": {"agree": 6, "disagree": 0}, "on_each_pair's_order": {"agree": 14, "disagree": 0, "too_close_to_tell": 1}, "mean_difference": 0.1, "mean_absolute_difference_as_percent_of_the_mean_size": 5.2, "mean_absolute_difference_in_changes_between_members_as_percent_of_their_mean_size": 12.7}, "LDA against r²SCAN+rVV10": {"on_each_member's_sign": {"agree": 6, "disagree": 0}, "on_each_pair's_order": {"agree": 15, "disagree": 0}, "mean_difference": -0.23, "mean_absolute_difference_as_percent_of_the_mean_size": 11.9, "mean_absolute_difference_in_changes_between_members_as_percent_of_their_mean_size": 40.5}}}, {"quantity": "the polar phase's d33 with its plane clamped, in pm/V", "methods_and_checks": ["DFT, for one domain at 0 K, from structures that the learned potential PET-MAD proposed. Each functional has its own relaxations. Signs are for an axis along the polarisation, as counted from the fluorite structure. This quantity wasn't checked against measurements in HfO2 or ZrO2."], "members": [{"member": "Sr", "r²SCAN+rVV10": -4.08, "r²SCAN": -4.44, "PBEsol": -4.17, "LDA": -3.85}, {"member": "Mg", "r²SCAN+rVV10": -3.2, "r²SCAN": -3.55, "PBEsol": -3.19, "LDA": -2.82}, {"member": "Ca", "r²SCAN+rVV10": -3.8, "r²SCAN": -4.07, "PBEsol": -3.75, "LDA": -3.43}, {"member": "Ba", "r²SCAN+rVV10": -3.84, "r²SCAN": -4.21, "PBEsol": -3.93, "LDA": -3.66}, {"member": "Be", "r²SCAN+rVV10": -3.15, "r²SCAN": -3.83, "PBEsol": -3.15, "LDA": -2.74}, {"member": "Zn", "r²SCAN+rVV10": -3.5, "r²SCAN": -3.77, "PBEsol": -3.47, "LDA": -3.15}], "agreement": {"margin": 0.05, "all methods": {"on_each_member's_sign": {"agree": 6, "disagree": 0}, "on_each_pair's_order": {"agree": 12, "disagree": 2, "too_close_to_tell": 1}}, "r²SCAN against r²SCAN+rVV10": {"on_each_member's_sign": {"agree": 6, "disagree": 0}, "on_each_pair's_order": {"agree": 12, "disagree": 1, "too_close_to_tell": 2}, "mean_difference": -0.383, "mean_absolute_difference_as_percent_of_the_mean_size": 10.7, "mean_absolute_difference_in_changes_between_members_as_percent_of_their_mean_size": 34.4}, "PBEsol against r²SCAN+rVV10": {"on_each_member's_sign": {"agree": 6, "disagree": 0}, "on_each_pair's_order": {"agree": 13, "disagree": 0, "too_close_to_tell": 2}, "mean_difference": -0.015, "mean_absolute_difference_as_percent_of_the_mean_size": 1.3, "mean_absolute_difference_in_changes_between_members_as_percent_of_their_mean_size": 15.6}, "LDA against r²SCAN+rVV10": {"on_each_member's_sign": {"agree": 6, "disagree": 0}, "on_each_pair's_order": {"agree": 13, "disagree": 0, "too_close_to_tell": 2}, "mean_difference": 0.32, "mean_absolute_difference_as_percent_of_the_mean_size": 8.9, "mean_absolute_difference_in_changes_between_members_as_percent_of_their_mean_size": 23.6}}}, {"quantity": "the tetragonal phase's static permittivity normal to the film, with its fourfold axis at about 55° to the film's normal", "methods_and_checks": ["DFT, for one domain at 0 K, from structures that the learned potential PET-MAD proposed. Each functional has its own relaxations. Against measurements, the static permittivity of stress-free cells in r²SCAN+rVV10 had errors of −31 to +145% (8 values) in HfO2 and its alloys and −11 to +27% (6 values) in ZrO2 and its alloys."], "members": [{"member": "Sr", "note": "In every method the tetragonal cell has distorted with the cell's own period, and only 37% of the Hf and Zr that could have eight bonds keep them. That can halve its permittivity.", "r²SCAN+rVV10": 29.5, "r²SCAN": 31.0, "PBEsol": 31.1, "LDA": 28.3}, {"member": "Mg", "note": "In every method the tetragonal cell has distorted with the cell's own period, and only 48 to 59% of the Hf and Zr that could have eight bonds keep them. That can halve its permittivity.", "r²SCAN+rVV10": 32.1, "r²SCAN": 32.5, "PBEsol": 32.1, "LDA": 37.2}, {"member": "Ca", "note": "In every method the tetragonal cell has distorted with the cell's own period, and only 37 to 41% of the Hf and Zr that could have eight bonds keep them. That can halve its permittivity.", "r²SCAN+rVV10": 28.9, "r²SCAN": 30.4, "PBEsol": 29.9, "LDA": 29.0}, {"member": "Ba", "note": "In every method the tetragonal cell has distorted with the cell's own period, and only 22 to 52% of the Hf and Zr that could have eight bonds keep them. That can halve its permittivity.", "r²SCAN+rVV10": 29.6, "r²SCAN": 28.6, "PBEsol": 28.2, "LDA": 31.6}, {"member": "Be", "note": "In every method the tetragonal cell has distorted with the cell's own period, and only 52 to 66% of the Hf and Zr that could have eight bonds keep them. That can halve its permittivity.", "r²SCAN+rVV10": 29.1, "r²SCAN": 27.8, "PBEsol": 30.6, "LDA": 31.5}, {"member": "Zn", "note": "In every method the tetragonal cell has distorted with the cell's own period, and only 41 to 63% of the Hf and Zr that could have eight bonds keep them. That can halve its permittivity.", "r²SCAN+rVV10": 38.3, "r²SCAN": 28.3, "PBEsol": 38.0, "LDA": 39.6}], "agreement": {"margin": 0.3, "all methods": {"on_each_member's_sign": {"agree": 6, "disagree": 0}, "on_each_pair's_order": {"agree": 5, "disagree": 9, "too_close_to_tell": 1}}, "r²SCAN against r²SCAN+rVV10": {"on_each_member's_sign": {"agree": 6, "disagree": 0}, "on_each_pair's_order": {"agree": 8, "disagree": 4, "too_close_to_tell": 3}, "mean_difference": -1.48, "mean_absolute_difference_as_percent_of_the_mean_size": 8.4, "mean_absolute_difference_in_changes_between_members_as_percent_of_their_mean_size": 120.0}, "PBEsol against r²SCAN+rVV10": {"on_each_member's_sign": {"agree": 6, "disagree": 0}, "on_each_pair's_order": {"agree": 11, "disagree": 2, "too_close_to_tell": 2}, "mean_difference": 0.4, "mean_absolute_difference_as_percent_of_the_mean_size": 3.1, "mean_absolute_difference_in_changes_between_members_as_percent_of_their_mean_size": 38.1}, "LDA against r²SCAN+rVV10": {"on_each_member's_sign": {"agree": 6, "disagree": 0}, "on_each_pair's_order": {"agree": 10, "disagree": 2, "too_close_to_tell": 3}, "mean_difference": 1.62, "mean_absolute_difference_as_percent_of_the_mean_size": 6.5, "mean_absolute_difference_in_changes_between_members_as_percent_of_their_mean_size": 69.7}}}, {"quantity": "the monoclinic phase's static permittivity normal to the film, with its long axis (when stress-free) at about 55° to the film's normal, its twofold axis at about 55° to the film's normal and the normal within its acute angle", "methods_and_checks": ["DFT, for one domain at 0 K, from structures that the learned potential PET-MAD proposed. Each functional has its own relaxations. Against measurements, the static permittivity of stress-free cells in r²SCAN+rVV10 had errors of −31 to +145% (8 values) in HfO2 and its alloys and −11 to +27% (6 values) in ZrO2 and its alloys."], "members": [{"member": "Mg", "note": "In every method the monoclinic cell lies 36 to 43% of the way from the pure phase to the tetragonal phase, so its permittivity can be far from an undistorted one's.", "r²SCAN+rVV10": 21.3, "r²SCAN": 20.8, "PBEsol": 21.5}, {"member": "Be", "note": "In every method the monoclinic cell lies 36 to 43% of the way from the pure phase to the tetragonal phase, so its permittivity can be far from an undistorted one's.", "r²SCAN+rVV10": 21.9, "r²SCAN": 22.4, "PBEsol": 22.8, "LDA": 22.1}, {"member": "Zn", "note": "In every method the monoclinic cell lies 36 to 43% of the way from the pure phase to the tetragonal phase, so its permittivity can be far from an undistorted one's.", "r²SCAN+rVV10": 21.1, "r²SCAN": 20.7, "PBEsol": 21.4}], "agreement": {"margin": 0.2, "all methods": {"on_each_member's_sign": {"agree": 3, "disagree": 0}, "on_each_pair's_order": {"agree": 2, "disagree": 0, "too_close_to_tell": 1}}, "r²SCAN against r²SCAN+rVV10": {"on_each_member's_sign": {"agree": 3, "disagree": 0}, "on_each_pair's_order": {"agree": 2, "disagree": 0, "too_close_to_tell": 1}, "mean_difference": -0.133, "mean_absolute_difference_as_percent_of_the_mean_size": 2.2, "mean_absolute_difference_in_changes_between_members_as_percent_of_their_mean_size": 125.0}, "PBEsol against r²SCAN+rVV10": {"on_each_member's_sign": {"agree": 3, "disagree": 0}, "on_each_pair's_order": {"agree": 2, "disagree": 0, "too_close_to_tell": 1}, "mean_difference": 0.467, "mean_absolute_difference_as_percent_of_the_mean_size": 2.2, "mean_absolute_difference_in_changes_between_members_as_percent_of_their_mean_size": 87.5}}}]}